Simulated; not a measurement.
{"formula": "EuGa", "space_group": "C2/m", "property": "electric field gradients and quadrupole couplings", "method": {"name": "r²SCAN", "program": "dft", "known_error": "In our tests on 74 crystals, none a known magnet or with a U, 83 quadrupole couplings lay typically 10% from the measured ones, but small ones can be far off, and in four salts with nearly degenerate d orbitals Fe's Mössbauer splittings were mostly 1.6 to 3 times too large."}, "notes": ["The gradients are for atoms at rest. Vzz is the tensor's principal value of largest size. A coupling is the size of eQVzz/h, for the isotope's tabulated quadrupole moment Q (Stone, IAEA, INDC(NDS)-0833, 2021). A site's number counts its element's sites in the structure's order.", "Spin–orbit coupling is left out, which can move the gradients at and beside Eu. In our tests it moved some heavy elements' by next to nothing, and Bi's in Bi₂Se₃ by over half.", "We haven't compared a gradient at Eu with measurement, so the known error doesn't cover it.", "The gradients are those of the magnetic state, whose order, uneven filling of the orbitals or slight distortion can give a site a gradient or an asymmetry that the structure's symmetry forbids. Where it makes a site's atoms differ, the largest is given. An NQR line leaves out the hyperfine field of that order, which would split it.", "The remaining notes are on the crystal's structure and ground state.", "r²SCAN puts Eu's filled 4f levels too high, which narrows the gap of a compound of divalent Eu or closes it, and its volume can be 5% too small.", "r²SCAN can choose the wrong magnetic order in a metal."], "caution": "The crystal's structure or ground state is in some doubt; see the notes after the results.", "structure": {"cell": {"a": 10.698, "b": 6.975, "c": 5.624, "beta": 100.01}, "sites": [["Eu", "4i", 0.1192, 0, 0.2505], ["Eu", "4i", 0.3303, 0, 0.8107], ["Ga", "8j", 0.0946, 0.3078, 0.6818]], "relaxed_in": "r²SCAN", "starting_structure": "a measured one from the Crystallography Open Database"}, "values": {"sites": {"Eu1": {"Vzz_1e21_V_per_m2": 8.94, "asymmetry": 0.63, "isotope": "151Eu", "quadrupole_coupling_size_MHz": 195, "highest_NQR_line_MHz": 54.9}, "Eu2": {"Vzz_1e21_V_per_m2": 6.85, "asymmetry": 0.04, "isotope": "151Eu", "quadrupole_coupling_size_MHz": 150, "highest_NQR_line_MHz": 44.8}, "Ga": {"Vzz_1e21_V_per_m2": 2.57, "asymmetry": 0.04, "Vzz_axis": "at 68° to its shortest bond (to Ga)", "isotope": "69Ga", "quadrupole_coupling_size_MHz": 10.6, "highest_NQR_line_MHz": 5.32}}}, "ground_state": {"method": "r²SCAN", "program": "dft", "energy_above_hull_meV_per_atom": 0, "magnetic_order": "antiferromagnetic"}, "notes_on_the_results": {"notes": ["Among the atoms of Ga, Vzz lies along 2 different directions.", "By Löwdin's projections, Ga's p orbital along the axis of Vzz holds 0.70 electrons, and the two across it 0.75 each on average. These counts move charge from anions to cations, so they compare only between sites with like neighbours, and to about 0.03 electron. In our tests an imbalance of under 0.2 electron followed the gradient poorly.", "At Eu1 and Eu2, a coarser mesh of k-points may change the gradient by up to a quarter, or by 0.04 × 10²¹ V/m² where it is small.", "The remaining notes are on the crystal's structure and ground state.", "Its volume ends 6% smaller than in the measured structure from which it began, which is beyond the usual error.", "The crystal's relaxation began in space group P-1 with 8 atoms in the primitive cell, and ended within 0.03 Å of the higher symmetry of space group C2/m."]}, "run_times": {"this_property": ["r²SCAN single point with electric field gradients, 2 runs (16 atoms, spin-polarised): 86 s (224 k-points) and 3.0 min (480 k-points) on 16 vCPUs (AMD EPYC).", "r²SCAN single point (16 atoms, 224 k-points, spin-polarised): 1.7 min on 16 vCPUs (AMD EPYC).", "Together these used 98 vCPU-minutes."]}}